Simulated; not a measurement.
{"series": "Loss of a proton from M(IV) with 1 × citrate, at a net charge of +2", "what_changes": "the element M", "about": "These values are gathered from the members' own records, and the series may have further members that aren't given here. A pair of members is compared in the methods that have both. The methods disagree on it if two put it in opposite orders, each by more than any stated margin, and it's otherwise too close to tell if one is within that margin. Signs are counted likewise. A percentage is null where the mean size is within the margin. Agreement between methods doesn't show that they're right.", "quantities": [{"quantity": "pKa, with 12 outer waters", "methods_and_checks": ["Single points in def2-TZVPD and SMD water, with any CCSD(T) in a local approximation (DLPNO) and near its basis limit, on B3LYP-D4's structures and vibrations of the lowest forms that a learned potential proposed, at 25 °C. Any CCSD(T) has ωB97M-V's outer waters. All methods share their arrangements, which scatter by about 6 kJ/mol a solute, so small differences between members may be chance. Against 183 pKa values of complexes and oxoacids that were measured, or follow from measured constants, ωB97M-V's values with 12 outer waters were 1.6 powers of ten off on average (26% of their mean size), with a mean error of −0.3. The other methods' average misses were: PBE0-D3(BJ) 2.2, r²SCAN-D4 2.6, CCSD(T) 2.1 (on 81). Between like-charged cases that differ only in the ion or the ligand, the 1548 changes were off by 55% of their measured mean size, and 90% of the 1221 of a power of ten or more had the right sign. Within one oxidation state, the 563 changes were off by 80% of their measured mean size, and 85% of the 362 of a power of ten or more had the right sign. The check of ωB97M-V, whose marks were 2 powers of ten, 50% and 85%, was missed. "], "members": [{"member": "Ti", "note": "[Ti(C₆H₇O₇)(OH)(H₂O)₃]²⁺ ⇌ [Ti(C₆H₆O₇)(OH)(H₂O)₂]⁺ + H₂O + H⁺.", "ωB97M-V": -4.0, "PBE0-D3(BJ)": -5.4, "r²SCAN-D4": -6.1}, {"member": "Zr", "note": "[Zr(C₆H₆O₇)(H₂O)₅]²⁺ ⇌ [Zr(C₆H₅O₇)(H₂O)₅]⁺ + H⁺.", "ωB97M-V": -1.5, "PBE0-D3(BJ)": -1.4, "r²SCAN-D4": -2.4}, {"member": "Ce", "note": "[Ce(C₆H₆O₇)(H₂O)₅]²⁺ ⇌ [Ce(C₆H₅O₇)(H₂O)₅]⁺ + H⁺.", "ωB97M-V": -1.2, "PBE0-D3(BJ)": -1.9, "r²SCAN-D4": -2.3}, {"member": "Hf", "note": "[Hf(C₆H₆O₇)(H₂O)₅]²⁺ ⇌ [Hf(C₆H₅O₇)(H₂O)₅]⁺ + H⁺.", "ωB97M-V": 1.1, "PBE0-D3(BJ)": 0.0, "r²SCAN-D4": -0.6}], "agreement": {"margin": 0.5, "all methods": {"on_each_member's_sign": {"agree": 3, "disagree": 1}, "on_each_pair's_order": {"agree": 5, "disagree": 0, "too_close_to_tell": 1}}, "PBE0-D3(BJ) against ωB97M-V": {"on_each_member's_sign": {"agree": 3, "disagree": 0, "too_close_to_tell": 1}, "on_each_pair's_order": {"agree": 5, "disagree": 0, "too_close_to_tell": 1}, "mean_difference": -0.775, "mean_absolute_difference_as_percent_of_the_mean_size": 42.3, "mean_absolute_difference_in_changes_between_members_as_percent_of_their_mean_size": 31.4}, "r²SCAN-D4 against ωB97M-V": {"on_each_member's_sign": {"agree": 3, "disagree": 1}, "on_each_pair's_order": {"agree": 5, "disagree": 0, "too_close_to_tell": 1}, "mean_difference": -1.45, "mean_absolute_difference_as_percent_of_the_mean_size": 74.4, "mean_absolute_difference_in_changes_between_members_as_percent_of_their_mean_size": 26.9}}}, {"quantity": "pKa, with no outer waters", "methods_and_checks": ["Single points in def2-TZVPD and SMD water, with any CCSD(T) in a local approximation (DLPNO) and near its basis limit, on B3LYP-D4's structures and vibrations of the lowest forms that a learned potential proposed, at 25 °C. Each species' form was chosen by ωB97M-V, allowing for outer waters, and so needn't be its lowest without them, or in another method. Against 184 pKa values of complexes and oxoacids that were measured, or follow from measured constants, ωB97M-V's values with no outer waters were 3.7 powers of ten off on average (61% of their mean size), with a mean error of −1.6. The other methods' average misses were: PBE0-D3(BJ) 3.7, r²SCAN-D4 3.6, LC-ωPBE-D3(BJ) 3.8, CCSD(T) 4.3 (on 98). Between like-charged cases that differ only in the ion or the ligand, the 1583 changes were off by 91% of their measured mean size, and 87% of the 1256 of a power of ten or more had the right sign. Within one oxidation state, the 564 changes were off by 118% of their measured mean size, and 85% of the 363 of a power of ten or more had the right sign. The check of ωB97M-V, whose marks were 2 powers of ten, 50% and 85%, was missed. "], "members": [{"member": "Ti", "note": "[Ti(C₆H₇O₇)(OH)(H₂O)₃]²⁺ ⇌ [Ti(C₆H₆O₇)(OH)(H₂O)₂]⁺ + H₂O + H⁺.", "ωB97M-V": -10.8, "PBE0-D3(BJ)": -8.2, "r²SCAN-D4": -9.7, "LC-ωPBE-D3(BJ)": -8.4}, {"member": "Zr", "note": "[Zr(C₆H₆O₇)(H₂O)₅]²⁺ ⇌ [Zr(C₆H₅O₇)(H₂O)₅]⁺ + H⁺.", "ωB97M-V": -4.5, "PBE0-D3(BJ)": -2.1, "r²SCAN-D4": -3.4, "LC-ωPBE-D3(BJ)": -1.8}, {"member": "Ce", "note": "[Ce(C₆H₆O₇)(H₂O)₅]²⁺ ⇌ [Ce(C₆H₅O₇)(H₂O)₅]⁺ + H⁺.", "ωB97M-V": -1.7, "PBE0-D3(BJ)": -0.3, "r²SCAN-D4": -1.2, "LC-ωPBE-D3(BJ)": 0.4}, {"member": "Hf", "note": "[Hf(C₆H₆O₇)(H₂O)₅]²⁺ ⇌ [Hf(C₆H₅O₇)(H₂O)₅]⁺ + H⁺.", "ωB97M-V": -4.1, "PBE0-D3(BJ)": -2.6, "r²SCAN-D4": -3.7, "LC-ωPBE-D3(BJ)": -1.7}], "agreement": {"margin": 0.5, "all methods": {"on_each_member's_sign": {"agree": 3, "disagree": 0, "too_close_to_tell": 1}, "on_each_pair's_order": {"agree": 5, "disagree": 0, "too_close_to_tell": 1}}, "PBE0-D3(BJ) against ωB97M-V": {"on_each_member's_sign": {"agree": 3, "disagree": 0, "too_close_to_tell": 1}, "on_each_pair's_order": {"agree": 5, "disagree": 0, "too_close_to_tell": 1}, "mean_difference": 1.98, "mean_absolute_difference_as_percent_of_the_mean_size": 37.4, "mean_absolute_difference_in_changes_between_members_as_percent_of_their_mean_size": 16.2}, "r²SCAN-D4 against ωB97M-V": {"on_each_member's_sign": {"agree": 4, "disagree": 0}, "on_each_pair's_order": {"agree": 5, "disagree": 0, "too_close_to_tell": 1}, "mean_difference": 0.775, "mean_absolute_difference_as_percent_of_the_mean_size": 14.7, "mean_absolute_difference_in_changes_between_members_as_percent_of_their_mean_size": 9.7}, "LC-ωPBE-D3(BJ) against ωB97M-V": {"on_each_member's_sign": {"agree": 3, "disagree": 0, "too_close_to_tell": 1}, "on_each_pair's_order": {"agree": 5, "disagree": 0, "too_close_to_tell": 1}, "mean_difference": 2.4, "mean_absolute_difference_as_percent_of_the_mean_size": 45.5, "mean_absolute_difference_in_changes_between_members_as_percent_of_their_mean_size": 6.5}}}]}